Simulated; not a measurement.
{"formula": "Fe6NiGe6", "space_group": "Immm", "property": "electric field gradients and quadrupole couplings", "method": {"name": "r²SCAN", "program": "our DFT code", "known_error": "In our tests on 74 crystals, none a known magnet or with a U, 83 quadrupole couplings lay typically 10% from the measured ones, but small ones can be far off, and in four salts with nearly degenerate d orbitals Fe's Mössbauer splittings were mostly 1.6 to 3 times too large."}, "notes": ["The gradients are for atoms at rest. Vzz is the tensor's principal value of largest size. A coupling is the size of eQVzz/h, for the isotope's tabulated quadrupole moment Q (Stone, IAEA, INDC(NDS)-0833, 2021). A site's number counts its element's sites in the structure's order.", "The gradient at Ni is less sure than the known error says. In our repeats of gradients over 0.3 × 10²¹ V/m² that passed our other checks, our DFT code's and VASP's sizes differed by over a quarter at 17 of 48 sites of Ni and 12 of 44 of Ir, against 4% of all others.", "The gradients are those of the magnetic state, whose order, uneven filling of the orbitals or slight distortion can give a site a gradient or an asymmetry that the structure's symmetry forbids. Where it makes a site's atoms differ, the largest is given. An NQR line leaves out the hyperfine field of that order, which would split it.", "The remaining notes are on the crystal's structure and ground state.", "r²SCAN puts the magnetic metals Cr, Fe and Co too low in energy beside many of their compounds, so one that has been made can seem unstable, most of all where that element is among its competing phases.", "r²SCAN can give a metal moments that are too large, or that the real one lacks, and can choose the wrong order."], "caution": "Some of these results are doubtful; see the notes after them.", "values": {"sites": {"Fe1": {"Vzz_1e21_V_per_m2": -4.86, "asymmetry": 0.23}, "Fe2": {"Vzz_1e21_V_per_m2": -4.38, "asymmetry": 0.75}, "Ni": {"Vzz_1e21_V_per_m2": 0.94, "asymmetry": 0.34, "isotope": "61Ni", "quadrupole_coupling_size_MHz": 3.67, "highest_NQR_line_MHz": 1.87}, "Ge1": {"Vzz_1e21_V_per_m2": -0.47, "asymmetry": 0.75, "Vzz_axis": "along a", "isotope": "73Ge", "quadrupole_coupling_size_MHz": 2.22, "highest_NQR_line_MHz": 0.352}, "Ge2": {"Vzz_1e21_V_per_m2": -14.6, "asymmetry": 0.14, "Vzz_axis": "along b", "isotope": "73Ge", "quadrupole_coupling_size_MHz": 69.1, "highest_NQR_line_MHz": 11.5}, "Ge3": {"Vzz_1e21_V_per_m2": -15.0, "asymmetry": 0.13, "Vzz_axis": "along b", "isotope": "73Ge", "quadrupole_coupling_size_MHz": 70.9, "highest_NQR_line_MHz": 11.8}}}, "structure": {"cell": {"a": 5.014, "b": 8.05, "c": 8.641}, "sites": [["Fe", "4g", 0, 0.2583, 0], ["Fe", "8k", 0.25, 0.25, 0.25], ["Ni", "2b", 0, 0.5, 0.5], ["Ge", "4h", 0, 0.1678, 0.5], ["Ge", "4i", 0, 0, 0.155], ["Ge", "4j", 0.5, 0, 0.3158]], "relaxed_in": "r²SCAN", "starting_structure": "a calculated one from the Alexandria database"}, "ground_state": {"method": "r²SCAN", "program": "our DFT code", "energy_above_hull_meV_per_atom": 120, "magnetic_order": "antiferromagnetic"}, "notes_on_the_results": {"notes": ["At Ge1, a coarser mesh of k-points changes the gradient by 7%.", "By Löwdin's projections, Ge1's p orbital along the axis of Vzz holds 1.01 electrons, and the two across it 1.00 each on average; Ge2's p orbital along the axis of Vzz holds 1.19 electrons, and the two across it 0.94 each on average; Ge3's p orbital along the axis of Vzz holds 1.18 electrons, and the two across it 0.93 each on average. These counts move charge from anions to cations, so they compare only between sites with like neighbours, and to about 0.03 electron. In our tests such counts followed large changes of a gradient, but not always those of about 10%.", "At Fe1, Fe2 and Ni, a coarser mesh of k-points may change the gradient by up to a quarter, or by 0.04 × 10²¹ V/m² where it is small."]}, "run_times": {"this_property": ["Our DFT code, r²SCAN single point with electric field gradients, 2 runs (26 atoms, spin-polarised): 64 s (160 k-points) and 1.8 min (300 k-points) on 16 vCPUs (Intel Xeon).", "Our DFT code, r²SCAN single point (26 atoms, 270 k-points, spin-polarised): 2.4 min on 16 vCPUs (Intel Xeon).", "Together these used 84 vCPU-minutes."]}}